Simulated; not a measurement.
{"formula": "NaTlFeBr5", "space_group": "C2/c", "property": "refractive index and optical absorption", "method": {"name": "r²SCAN+U+rVV10 by independent particles, moved to HSE06's gap, without excitons, local fields, phonons or spin–orbit coupling", "program": "dft", "known_error": "We have no test on magnets, and in our tests on 54 other crystals with direct gaps over 1.2 eV, it missed the refractive index measured below the gap by 3% on average."}, "notes": ["In a magnet one shift for all transitions is crude, and those within an ion's own shell, which colour many such crystals, are missing. If p, d or f levels of Tl form a band edge, spin–orbit coupling mixes them, which can brighten a weak or forbidden transition, though not one that parity forbids.", "Spin–orbit coupling, which is left out, narrows the band gap by an estimated 0.09 eV, and may move the onsets by as much.", "The onsets share the error of HSE06's gap. In our tests on 44 magnetic insulators of 3d metals, HSE06 missed the measured gap, mostly an edge of absorption, by 0.7 eV on average, and was usually too wide.", "The remaining notes are on the crystal's structure and ground state.", "In our tests on five chlorides and bromides, the gap in r²SCAN with a U was up to 1.5 eV too narrow.", "r²SCAN+U+rVV10 can choose the wrong magnetic order, or give one to a crystal that really has none."], "structure": {"cell": {"a": 9.514, "b": 12.628, "c": 9.616, "beta": 113.82}, "sites": [["Na", "4a", 0, 0, 0], ["Tl", "4e", 0, 0.3311, 0.25], ["Fe", "4e", 0, 0.6728, 0.25], ["Br", "4e", 0, 0.0946, 0.25], ["Br", "8f", 0.1253, 0.2202, 0.6334], ["Br", "8f", 0.1714, 0.4329, 0.9481]], "relaxed_in": "r²SCAN+U+rVV10 (U = 2.5 eV on Fe)", "starting_structure": "a calculated one from the Alexandria database"}, "values": {"refractive_index_at_long_wavelengths": 1.95, "electronic_permittivity": 3.79, "refractive_index_at_589_nm": 2.12, "refractive_index_at_589_nm_by_polarisation": {"at 27° from a": 2.07, "at 50° from c": 2.11, "along b": 2.18}, "birefringence_at_long_wavelengths": 0.068, "birefringence_at_589_nm": 0.11, "abbe_number": null, "onset_of_direct_absorption_at_1_per_μm_eV": 2.52, "onset_above_band_gap_eV": 0.04, "onset_of_direct_absorption_at_10_per_μm_eV": 2.61, "direct_absorption_at_589_nm_per_μm": 0, "efficiency_of_an_ideal_solar_cell_0.5_μm_thick_by_direct_absorption_percent": 12.1}, "ground_state": {"method": "r²SCAN+U+rVV10", "program": "dft", "energy_above_hull_meV_per_atom": 63, "magnetic_order": "antiferromagnetic"}, "notes_on_the_results": {"notes": ["Every transition is moved up by 0.70 eV, which makes the least direct gap 2.48 eV, as in HSE06. That is also its band gap.", "The transition across r²SCAN+U+rVV10's least direct gap is forbidden or nearly so: its Kane energy 2|p|²/m is under 0.01 eV. No transition at that point up to 3.0 eV higher has a mean Kane energy of 1 eV.", "The polarisations' onsets lie close together: their spread, from where one reaches 1 per μm to where all do, is 0.05 eV.", "Up to 9 eV, the mean ε₂, smoothed by 0.1 eV, has peaks of 2.7 at 2.7 eV, 2.5 at 3.6 eV, 1.8 at 5.3 eV and 6.5 at 6.8 eV.", "The mean index rises by 0.4989 from 656 to 486 nm, for an Abbe number of 2.2, which doesn't count, since the crystal absorbs at or near those wavelengths.", "Sunlight (AM1.5G) offers 6.5 mA/cm² above the band gap of 2.48 eV, of which a film 500 nm thick on a mirror, with no reflection at its front, absorbs 6.1. With only the radiative loss of a perfect absorber with that gap, a film's efficiency would be 12.1%."]}, "run_times": {"this_property": ["HSE06 single point with band energies (32 atoms, 6 k-points, bands at 8 k-points, spin-polarised): 2.2 min on 32 vCPUs (Intel Xeon).", "r²SCAN+U+rVV10 single point with independent-particle optics (32 atoms, 48 k-points, 12-point k-mesh for the optics, 347 bands, k·p interpolation between the k-points, spin-polarised): 4.3 min on 16 vCPUs (Intel Xeon).", "r²SCAN+U+rVV10 single point with independent-particle optics (32 atoms, 48 k-points, 1 k-point for the optics, 83 empty bands, spin-polarised): 5.8 min on 16 vCPUs (Intel Xeon).", "Together these used 3.9 vCPU-hours."]}}